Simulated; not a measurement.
{"formula": "YOF", "space_group": "P4/nmm", "property": "infrared spectrum", "method": {"name": "r²SCAN, from the harmonic vibrations at Γ and the Born charges", "program": "dft", "known_error": "In our tests of r²SCAN on 200 measured infrared and Raman lines of 41 crystals, half of the frequencies were within 1.6% and nine in ten within 7%, soft ones worst, but no intensity was compared with a measurement."}, "notes": ["The lines are at their harmonic, transverse frequencies. Stability away from Γ wasn't calculated. Intensities are areas, averaged over directions and for a mole of the formula as it's written. A relative one has the largest as 100, and is null where symmetry forbids the line. Brackets give the direction of the field that is absorbed. Only the main shares of the kinetic energy are given. A line with no motion named may still stretch bonds.", "The remaining notes are on the crystal's structure and ground state.", "A real form can lie above another if it is made at high pressure or temperature. DFT can also misrank two forms, as r²SCAN puts rutile above anatase, and hcp Co above bcc.", "The gap in r²SCAN is typically 20 to 30% too narrow, by our tests."], "structure": {"origin_choice": 2, "cell": {"a": 3.833, "c": 5.45}, "sites": [["Y", "2c", 0.25, 0.25, 0.2113], ["O", "2a", 0.75, 0.25, 0], ["F", "2b", 0.75, 0.25, 0.5]], "relaxed_in": "r²SCAN", "starting_structure": "a calculated one from the Materials Project"}, "values": {"infrared_active_lines": 4, "strongest_line_cm-1": 359, "its_intensity_km_per_mol": 1138, "total_intensity_km_per_mol": 1753, "highest_polar_longitudinal_frequency_cm-1": 607, "lines": [{"frequency_cm-1": 135, "symmetry": "Eu (⊥ c)", "relative_intensity": 18, "raman_active": false, "kinetic_energy": "F 85%"}, {"frequency_cm-1": 160, "symmetry": "B1g", "relative_intensity": null, "raman_active": true, "kinetic_energy": "F 69%, O 31%"}, {"frequency_cm-1": 162, "symmetry": "Eg", "relative_intensity": null, "raman_active": true, "kinetic_energy": "Y 99%"}, {"frequency_cm-1": 266, "symmetry": "A2u (∥ c)", "relative_intensity": 29, "raman_active": false, "kinetic_energy": "F 69%, Y 24%"}, {"frequency_cm-1": 291, "symmetry": "A1g", "relative_intensity": null, "raman_active": true, "kinetic_energy": "Y 100%"}, {"frequency_cm-1": 306, "symmetry": "Eg", "relative_intensity": null, "raman_active": true, "kinetic_energy": "F 100%"}, {"frequency_cm-1": 359, "symmetry": "Eu (⊥ c)", "relative_intensity": 100, "raman_active": false, "kinetic_energy": "O 85%", "motion": "stretches Y–O"}, {"frequency_cm-1": 423, "symmetry": "B1g", "relative_intensity": null, "raman_active": true, "kinetic_energy": "O 69%, F 31%"}, {"frequency_cm-1": 539, "symmetry": "Eg", "relative_intensity": null, "raman_active": true, "kinetic_energy": "O 99%", "motion": "stretches Y–O"}, {"frequency_cm-1": 548, "symmetry": "A2u (∥ c)", "relative_intensity": 7, "raman_active": false, "kinetic_energy": "O 80%, F 16%", "motion": "stretches Y–O"}]}, "ground_state": {"method": "r²SCAN", "program": "dft", "energy_above_hull_meV_per_atom": 17, "magnetic_order": "none"}, "notes_on_the_results": {"notes": ["By symmetry, the optical modes are A1g + 2B1g + 3Eg, seen in Raman spectra alone; and 2A2u + 2Eu, seen in infrared spectra alone.", "The Born charges, as means over directions and each element's atoms, are 3.67 for Y, −2.31 for O and −1.36 for F.", "The remaining notes are on the crystal's structure and ground state.", "The crystal lies 17 meV per atom above another structure of this formula, a measured one (COD 2106385) in space group R-3m."]}, "run_times": {"this_property": ["r²SCAN DFPT Γ-point phonons, permittivity and Born charges with their ground state (6 atoms, 108 k-points, 108-point k-mesh for the density and further k-points of its own for the field's response): 17 s on 4 vCPUs (AMD EPYC)."]}}